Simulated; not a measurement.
{"formula": "Cs2BaCd2S4", "space_group": "C2/m", "property": "electric field gradients and quadrupole couplings", "method": {"name": "r²SCAN+rVV10", "program": "dft", "known_error": "In our tests on 74 crystals, 83 quadrupole couplings of various elements lay typically 10% from the measured ones, and within 25% four times in five, though small ones can be far off."}, "notes": ["The gradients are for atoms at rest. Vzz is the tensor's principal value of largest size. A coupling is the size of eQVzz/h, for the isotope's tabulated quadrupole moment Q (Stone, IAEA, INDC(NDS)-0833, 2021). A site's number counts its element's sites in the structure's order.", "The remaining notes are on the crystal's structure and ground state.", "The gap in r²SCAN+rVV10 is typically 20 to 30% too narrow, by our tests."], "caution": "Some of these results are doubtful; see the notes after them.", "values": {"sites": {"Cs": {"Vzz_1e21_V_per_m2": -1.04, "asymmetry": 0.92, "isotope": "133Cs", "quadrupole_coupling_size_MHz": 0.087, "highest_NQR_line_MHz": 0.017}, "Ba": {"Vzz_1e21_V_per_m2": 13.0, "asymmetry": 0.09, "isotope": "137Ba", "quadrupole_coupling_size_MHz": 74.3, "highest_NQR_line_MHz": 37.2}, "Cd": {"Vzz_1e21_V_per_m2": -7.87, "asymmetry": 0.46}, "S1": {"Vzz_1e21_V_per_m2": -4.87, "asymmetry": 0.68, "Vzz_axis": "at 64° to its shortest bond (to Cd)", "isotope": "33S", "quadrupole_coupling_size_MHz": 8.17, "highest_NQR_line_MHz": 4.39}, "S2": {"Vzz_1e21_V_per_m2": 10.1, "asymmetry": 0.06, "Vzz_axis": "towards a neighbouring Cd", "isotope": "33S", "quadrupole_coupling_size_MHz": 17.0, "highest_NQR_line_MHz": 8.51}}}, "structure": {"cell": {"a": 16.767, "b": 4.356, "c": 8.27, "beta": 110.31}, "sites": [["Cs", "4i", 0.1266, 0, 0.542], ["Ba", "2a", 0, 0, 0], ["Cd", "4i", 0.3283, 0, 0.0274], ["S", "4i", 0.2075, 0, 0.1626], ["S", "4i", 0.4733, 0, 0.244]], "relaxed_in": "r²SCAN+rVV10", "starting_structure": "a calculated one from the Alexandria database"}, "ground_state": {"method": "r²SCAN+rVV10", "program": "dft", "energy_above_hull_meV_per_atom": 11, "magnetic_order": "none"}, "notes_on_the_results": {"notes": ["By Löwdin's projections, S1's p orbital along the axis of Vzz holds 1.71 electrons, and the two across it 1.67 each on average; S2's p orbital along the axis of Vzz holds 1.53 electrons, and the two across it 1.68 each on average. These counts move charge from anions to cations, so they compare only between sites with like neighbours, and to about 0.03 electron. In our tests an imbalance of under 0.2 electron followed the gradient poorly.", "Where the asymmetry is near 1, Vzz's sign and axis say little."]}, "run_times": {"this_property": ["r²SCAN+rVV10 single point with electric field gradients (9 atoms, 144 k-points): 36 s on 4 vCPUs (Intel Xeon).", "r²SCAN+rVV10 single point (9 atoms, 144 k-points): 40 s on 4 vCPUs (Intel Xeon).", "Together these used 5.1 vCPU-minutes."]}}